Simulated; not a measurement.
{"formula": "Tl2OsCl4F2", "space_group": "C2/m", "property": "electric field gradients and quadrupole couplings", "method": {"name": "r²SCAN+rVV10", "program": "dft", "known_error": "These runs use the DFT code's usual PAW data, as the ground state did."}, "notes": ["The gradients are for atoms at rest. Vzz is the tensor's principal value of largest size. A coupling is the size of eQVzz/h, for the isotope's tabulated quadrupole moment Q (Stone, IAEA, INDC(NDS)-0833, 2021).", "Spin–orbit coupling is left out, which can move the gradients at and beside Tl and Os. In our tests it moved some heavy elements' by next to nothing, and Bi's in Bi₂Se₃ by over half.", "We haven't compared a gradient at Tl and Os with measurement, so the known error doesn't cover it.", "The gradients are those of the magnetic state, whose order, uneven filling of the orbitals or slight distortion can give a site a gradient or an asymmetry that the structure's symmetry forbids. Where it makes a site's atoms differ, the largest is given. An NQR line leaves out the hyperfine field of that order, which would split it.", "The gradient at Os depends on how its open d shell is filled, which spin–orbit coupling, left out here, can change. In our tests on four salts of Fe with nearly degenerate d orbitals, the splittings were mostly 1.6 to 3 times too large.", "The remaining notes are on the crystal's structure and ground state.", "Without a U, the gap in r²SCAN+rVV10 of a compound with moments on an open d shell can be several times too narrow.", "With spin–orbit coupling a gap in r²SCAN+rVV10 is usually too narrow, so it needn't be nearer the real one than the gap without.", "The magnetic orders were compared without spin–orbit coupling, which is strong on Os, and can change which is lowest.", "r²SCAN+rVV10 can choose the wrong magnetic order, or give one to a crystal that really has none."], "values": {"sites": {"Tl": {"Vzz_1e21_V_per_m2": -4.78, "asymmetry": 0.74}, "Os": {"Vzz_1e21_V_per_m2": 22.4, "asymmetry": 0.02, "Vzz_axis": "towards a neighbouring F", "isotope": "189Os", "quadrupole_coupling_size_MHz": 467, "highest_NQR_line_MHz": 233}, "Cl": {"Vzz_1e21_V_per_m2": 16.6, "asymmetry": 0.16, "isotope": "35Cl", "quadrupole_coupling_size_MHz": 32.7, "highest_NQR_line_MHz": 16.4}, "F": {"Vzz_1e21_V_per_m2": 12.8, "asymmetry": 0.1}}}, "structure": {"cell": {"a": 10.909, "b": 6.875, "c": 5.483, "beta": 99.59}, "sites": [["Tl", "4i", 0.3354, 0, 0.6939], ["Os", "2a", 0, 0, 0], ["Cl", "8j", 0.0988, 0.2436, 0.8041], ["F", "4i", 0.1377, 0, 0.2656]], "relaxed_in": "r²SCAN+rVV10", "starting_structure": "a calculated one from the Alexandria database"}, "ground_state": {"method": "r²SCAN+rVV10", "program": "dft", "energy_above_hull_meV_per_atom": 9, "magnetic_order": "antiferromagnetic"}, "notes_on_the_results": {"notes": ["By Löwdin's projections in the DFT code, Os's d orbitals hold 6.12 electrons, and dxy + dx²−y² − (dxz + dyz)/2 − dz² is +0.86, with z along the axis of Vzz. These counts move charge from anions to cations, so they compare only between sites with like neighbours, and to about 0.03 electron. A positive imbalance makes Vzz more positive, but uneven p orbitals, which aren't counted, often outweigh it."]}, "run_times": {"this_property": ["r²SCAN+rVV10 single point with electric field gradients (18 atoms, 108 k-points, spin-polarised): 2.7 min on 4 vCPUs (Intel Xeon).", "r²SCAN+rVV10 single point (18 atoms, 108 k-points, spin-polarised): 74 s on 16 vCPUs (Intel Xeon).", "Together these used 31 vCPU-minutes."]}}